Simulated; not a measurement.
{"series": "Kinks in the A step (close-packed, with a square microfacet) on Cu(111)", "what_changes": "the kinks' spacing", "about": "These values are gathered from the members' own records, and the series may have further members that aren't given here. A pair of members is compared in the methods that have both. The methods disagree on it if two put it in opposite orders, each by more than any stated margin, and it's otherwise too close to tell if one is within that margin. Signs are counted likewise. A percentage is null where the mean size is within the margin. Agreement between methods doesn't show that they're right.", "quantities": [{"quantity": "the kink's energy, in meV", "methods_and_checks": ["Single points in VASP on PBEsol's structures, each stretched to the method's own bulk lattice, at 0 K and with no reconstruction. The slabs are about 18 Å thick, with 0.3 eV of smearing. The k-mesh is about 1.4 times as dense each way as our usual one. The method missed our check against ten measured kink energies: r²SCAN+rVV10 was within about 35% on Cu, Ag and Ni, up to 53% high on Pt, and far off on Pb. It was far off on TiN too, in a comparison that isn't like for like."], "members": [{"member": "6.3 Å", "r²SCAN+rVV10": 142.0, "PBEsol": 146.0, "RPBE": 114.0, "LDA": 159.0}, {"member": "8.8 Å", "r²SCAN+rVV10": 138.0, "PBEsol": 140.0, "RPBE": 113.0, "LDA": 153.0}, {"member": "11.4 Å", "r²SCAN+rVV10": 135.0, "PBEsol": 137.0, "RPBE": 110.0, "LDA": 149.0}], "agreement": {"margin": 15.0, "all methods": {"on_each_member's_sign": {"agree": 3, "disagree": 0}, "on_each_pair's_order": {"agree": 0, "disagree": 0, "too_close_to_tell": 3}}, "PBEsol against r²SCAN+rVV10": {"on_each_member's_sign": {"agree": 3, "disagree": 0}, "on_each_pair's_order": {"agree": 0, "disagree": 0, "too_close_to_tell": 3}, "mean_difference": 2.67, "mean_absolute_difference_as_percent_of_the_mean_size": 1.9, "mean_absolute_difference_in_changes_between_members_as_percent_of_their_mean_size": null}, "RPBE against r²SCAN+rVV10": {"on_each_member's_sign": {"agree": 3, "disagree": 0}, "on_each_pair's_order": {"agree": 0, "disagree": 0, "too_close_to_tell": 3}, "mean_difference": -26.0, "mean_absolute_difference_as_percent_of_the_mean_size": 18.8, "mean_absolute_difference_in_changes_between_members_as_percent_of_their_mean_size": null}, "LDA against r²SCAN+rVV10": {"on_each_member's_sign": {"agree": 3, "disagree": 0}, "on_each_pair's_order": {"agree": 0, "disagree": 0, "too_close_to_tell": 3}, "mean_difference": 15.3, "mean_absolute_difference_as_percent_of_the_mean_size": 11.1, "mean_absolute_difference_in_changes_between_members_as_percent_of_their_mean_size": null}}}]}